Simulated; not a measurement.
{"formula": "Ca4In5Sn2", "space_group": "P2/m", "property": "Mössbauer parameters", "of": {"nucleus": "119Sn"}, "method": {"name": "r²SCAN", "program": "dft", "known_error": "In our tests its isomer shifts missed 27 measured ones by 0.12 mm/s on average, and its splittings were typically a quarter off, and too large for tin(II)."}, "notes": ["The parameters are for atoms at rest. Velocities are for the γ ray of 23.87 keV.", "The isomer shift is against CaSnO₃ or SnO₂, from the density at the nucleus by a straight line that is fitted to the measured shifts of 27 sites. How well it ranks similar crystals hasn't been tested.", "Spin–orbit coupling is left out, which can move the gradients at and beside In and Sn. In our tests it moved some heavy elements' by next to nothing, and Bi's in Bi₂Se₃ by over half."], "caution": "Some of these results are doubtful; see the notes after them.", "structure": {"cell": {"a": 8.278, "b": 3.496, "c": 10.429, "beta": 94.82}, "sites": [["Ca", "2m", 0.2168, 0, 0.5553], ["Ca", "2m", 0.3283, 0, 0.1102], ["In", "1b", 0, 0.5, 0], ["In", "2n", 0.0496, 0.5, 0.2927], ["In", "2n", 0.3053, 0.5, 0.8375], ["Sn", "2n", 0.4409, 0.5, 0.364]], "relaxed_in": "r²SCAN", "starting_structure": "a calculated one from the Alexandria database"}, "values": {"sites": {"Sn": {"isomer_shift_mm_per_s": 2.19, "quadrupole_splitting_mm_per_s": null}}}, "ground_state": {"method": "r²SCAN", "program": "dft", "energy_above_hull_meV_per_atom": 146, "magnetic_order": "none"}, "notes_on_the_results": {"notes": ["At Sn the quadrupole splitting comes out as 0.42 mm/s in size. That isn't given as a value, since a coarser mesh of k-points changes it by 0.12 mm/s."]}, "run_times": {"this_property": ["r²SCAN single point with electric field gradients, 2 runs (11 atoms): 11 s (280 k-points) and 18 s (600 k-points) on 16 vCPUs (AMD EPYC)."]}}